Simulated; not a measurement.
{"material": "amorphous SiO₂/largely crystalline HfO₂ with an oxide layer of 75% Ge and 25% Mg", "family": "dipole layers between amorphous silica and largely crystalline hafnia", "design": {"dopant": "Mg", "codopant": "Ge", "share": 75}, "added_cations_1e14_per_cm2": {"Ge": 5.44, "Mg": 1.81}, "method": "Learned potentials made this structure. NEP89 quenched the two films, and PET-MAD relaxed them, and then, with every mass set to 25 u, melted the middle of the stack at 5000 K, held it at 3200 K for 4.5 ps, cooled it to 1400 K in 9 ps and then to 100 K, and relaxed it. r²SCAN at 500 eV (PAW, Γ point, dipole correction) then relaxed it for up to 12 steps, towards 0.12 eV/Å. Atoms tagged 0 stayed where the potentials put them, and those tagged 2 moved as one body. The undoped stacks' and crystalline oxides' values were calculated beforehand in the DFT code, with the same PAW files. A threshold shift is the vacuum step of a blank, which is the same stack with a layer of HfO₂, less this stack's.", "check_against_measurements": "This method missed its check: for six elements, differences between mean shifts were 0.32 V off, where 0.25 was allowed and predicting no change gives 0.44. That supports a large change's direction, and not its size. The other quantities are unchecked. No measured shift was compared for Ge.", "limits": "There is no silicon channel, gate metal or fixed charge, and the layer was put at the interface by hand. The potentials have no explicit long-range electrostatics. PET-MAD's energies favour large dipoles more than r²SCAN's do, so it probably exaggerates differences between layers. The slab's free faces can set its gap. The melt's height is fixed by an assumed volume for each oxide, which the added thickness mostly repeats.", "note": "This is one small glass. Its step scatters from glass to glass by 0.6 to 1.2 V, depending on the layer, so only the mean of many is a prediction. A state's shares are as the DFT code divides it among the atoms, and another division would give other shares.", "zero_of_the_shifts": "The blank only adds HfO₂ to HfO₂, which should shift nothing, yet its vacuum step lies 0.26 ± 0.05 V from that of the stack with no layer, for an unknown cause. So the zero of these shifts is unsure by about that much, and those from the blank were mostly more negative than the measured ones. This layer's mean shift is negative from the blank and positive from the stack with no layer, so the calculation doesn't show which way it moves a threshold.", "threshold_shift_of_all_cells_V": {"mean": -0.193, "standard_error": 0.07, "cells": 127, "mean_from_the_stack_with_no_layer": 0.063}, "r2SCAN": {"vacuum_step_hafnia_less_silica_eV": -1.233, "slab_gap_eV": 4.227, "highest_filled_state_shares": {"O": 0.95, "Si": 0.0, "Hf": 0.04, "Mg": 0.0, "Ge": 0.0}, "lowest_empty_state_shares": {"O": 0.49, "Si": 0.01, "Hf": 0.26, "Mg": 0.0, "Ge": 0.24}, "threshold_shift_V": 0.131, "largest_force_left_eV_per_angstrom": 0.296, "dopants": {"Ge": {"effective_coordination_number": 3.93, "oxygen_bond_angstrom": 1.755, "share_of_its_oxygens_on_Si": 0.36, "share_of_its_oxygens_on_Hf": 0.5}, "Mg": {"effective_coordination_number": 4.22, "oxygen_bond_angstrom": 2.047, "share_of_its_oxygens_on_Si": 0.57, "share_of_its_oxygens_on_Hf": 0.43}}, "Si_O_Si_bridges": 41, "oxygens_on_one_Si": 14, "O_O_bonds": 0}, "structure_from_the_learned_potentials": {"cell_angstrom": [10.5, 10.5, 29.0], "elements": "O Si O Si O O Si Si O Si O Si O O O O Si O O O O Si Si O O O Si O O O O O Si O O O O Si O O O O Si O O Si Si Si O O O Si O O Si O O O O O O Si Si O O O O O Si Si Si Si O O O O O Hf O Hf O Hf O O O O Hf O O O Hf O O O Hf Hf O O O O O Hf O O O Hf O O O O O Hf Hf Hf Hf Hf Hf O O Hf O O O O Hf Hf O Hf O O Hf O Hf O O O O Hf Hf Hf O O O O Mg O O O O O O Ge Ge Ge Ge O Mg O O O O O Ge Ge O O", "tags": "1100011110000011101010000110011010101000100101000000110010011111111111001212111211112212122112111112212212221221121221222122121222221111221212111111111111111111111111", "positions_angstrom": [[2.886, 2.058, 12.307], [5.371, 6.311, 14.518], [5.775, 4.204, 5.676], [0.482, 7.724, 6.32], [7.397, 4.171, 7.686], [2.654, 3.722, 10.18], [5.824, 0.856, 10.349], [5.647, 0.452, 13.359], [9.015, 3.598, 10.398], [7.151, 4.893, 6.239], [1.87, 5.605, 8.555], [2.647, 4.184, 8.565], [4.549, 8.046, 6.577], [10.038, 4.964, 7.551], [6.553, 2.152, 9.656], [7.335, 5.281, 10.292], [6.56, 6.606, 9.877], [0.224, 9.252, 5.775], [7.808, 7.625, 9.658], [6.677, 8.81, 7.69], [8.276, 10.038, 16.494], [1.114, 0.074, 6.228], [10.056, 5.0, 5.92], [2.691, 8.866, 8.481], [0.391, 0.531, 7.596], [2.059, 4.561, 12.792], [4.945, 8.109, 12.105], [0.072, 7.45, 7.895], [1.223, 1.496, 5.446], [10.119, 5.906, 10.017], [0.529, 2.867, 11.62], [8.544, 4.627, 5.415], [3.22, 9.516, 9.923], [0.797, 4.043, 5.439], [4.556, 4.883, 14.319], [3.434, 2.932, 5.731], [6.792, 10.068, 10.054], [5.918, 7.465, 7.208], [4.088, 4.281, 7.83], [10.306, 6.548, 5.437], [2.291, 9.838, 13.383], [8.363, 1.619, 7.781], [0.286, 5.98, 8.576], [8.786, 4.727, 16.142], [2.669, 10.062, 6.281], [6.904, 0.292, 16.081], [9.507, 0.617, 8.403], [7.537, 9.067, 9.036], [5.611, 6.534, 8.501], [2.092, 7.518, 6.268], [8.942, 9.605, 8.508], [4.738, 3.371, 6.633], [8.521, 1.652, 11.989], [9.947, 1.218, 9.822], [7.131, 2.637, 8.171], [1.788, 3.089, 7.693], [9.146, 5.78, 12.28], [5.706, 2.26, 7.404], [6.842, 6.506, 6.271], [9.31, 1.552, 14.467], [3.824, 8.412, 10.976], [9.652, 2.255, 11.009], [1.18, 9.576, 12.134], [5.964, 7.169, 11.271], [0.718, 8.113, 12.658], [1.823, 9.874, 10.682], [5.754, 1.234, 11.932], [4.318, 0.259, 9.842], [2.067, 3.303, 11.667], [8.884, 5.149, 10.805], [1.808, 2.898, 6.055], [3.081, 8.616, 6.915], [3.757, 9.98, 18.234], [1.981, 8.965, 23.581], [8.71, 2.558, 19.296], [5.481, 8.963, 23.576], [8.911, 7.862, 19.574], [1.233, 8.42, 14.884], [5.534, 7.629, 18.751], [3.732, 2.565, 23.143], [0.69, 3.198, 19.08], [4.562, 8.432, 16.99], [8.038, 7.258, 17.263], [1.66, 1.75, 14.935], [3.734, 4.035, 21.752], [7.234, 4.034, 21.761], [7.324, 6.619, 19.242], [1.99, 6.522, 23.525], [1.936, 0.32, 19.905], [0.231, 4.038, 21.764], [7.231, 2.561, 23.147], [0.297, 10.408, 18.042], [0.299, 7.931, 17.705], [8.981, 6.521, 23.532], [3.825, 1.091, 19.413], [1.914, 9.164, 18.308], [5.6, 0.13, 19.956], [10.216, 2.241, 17.002], [4.066, 4.926, 18.119], [1.985, 3.714, 23.573], [7.236, 1.309, 21.561], [9.187, 9.111, 17.971], [3.74, 6.563, 21.566], [0.224, 1.312, 21.566], [1.882, 6.488, 14.451], [5.484, 5.152, 22.049], [0.229, 9.283, 21.767], [7.234, 6.561, 21.57], [5.541, 5.449, 20.024], [3.73, 9.283, 21.76], [8.98, 3.712, 23.581], [0.036, 1.406, 19.375], [2.144, 4.105, 17.911], [3.733, 7.814, 23.153], [3.719, 6.628, 19.479], [0.231, 7.817, 23.16], [8.982, 5.153, 22.056], [9.659, 7.168, 14.772], [5.483, 1.269, 23.513], [7.232, 7.813, 23.157], [3.73, 1.308, 21.561], [8.789, 0.025, 19.649], [7.234, 9.281, 21.762], [5.483, 6.519, 23.526], [9.347, 4.008, 17.963], [0.23, 2.565, 23.151], [7.088, 4.763, 18.14], [5.482, 10.397, 22.044], [0.234, 6.564, 21.575], [8.98, 8.964, 23.585], [1.98, 10.4, 22.049], [5.479, 3.711, 23.573], [0.286, 6.636, 19.391], [2.07, 5.365, 19.827], [5.496, 2.641, 19.439], [9.067, 5.337, 19.75], [1.98, 1.273, 23.517], [8.98, 10.401, 22.05], [7.139, 1.293, 19.304], [1.985, 5.154, 22.05], [5.73, 9.71, 16.148], [8.978, 1.27, 23.524], [2.303, 4.186, 15.916], [3.065, 2.385, 18.194], [0.513, 6.125, 12.971], [6.834, 0.748, 14.458], [0.204, 9.985, 15.425], [0.134, 0.245, 12.391], [7.048, 6.426, 14.424], [4.356, 0.922, 14.228], [2.66, 8.959, 16.087], [0.074, 1.242, 15.609], [5.541, 4.205, 18.721], [2.708, 1.064, 13.755], [2.79, 4.983, 14.48], [2.987, 7.352, 17.842], [8.424, 7.484, 13.169], [0.383, 5.323, 17.824], [1.871, 7.975, 19.918], [6.754, 1.368, 17.311], [5.031, 6.829, 15.971], [5.518, 9.422, 12.824], [8.424, 6.358, 15.764], [9.009, 0.418, 13.148], [8.336, 9.367, 13.049], [4.591, 7.186, 13.374]]}, "structure_after_r2SCAN": {"cell_angstrom": [10.5, 10.5, 29.0], "elements": "O Si O Si O O Si Si O Si O Si O O O O Si O O O O Si Si O O O Si O O O O O Si O O O O Si O O O O Si O O Si Si Si O O O Si O O Si O O O O O O Si Si O O O O O Si Si Si Si O O O O O Hf O Hf O Hf O O O O Hf O O O Hf O O O Hf Hf O O O O O Hf O O O Hf O O O O O Hf Hf Hf Hf Hf Hf O O Hf O O O O Hf Hf O Hf O O Hf O Hf O O O O Hf Hf Hf O O O O Mg O O O O O O Ge Ge Ge Ge O Mg O O O O O Ge Ge O O", "tags": "1100011110000011101010000110011010101000100101000000110010011111111111001212111211112212122112111112212212221221121221222122121222221111221212111111111111111111111111", "positions_angstrom": [[2.663, 1.881, 12.268], [5.415, 6.073, 14.24], [5.775, 4.204, 5.676], [0.482, 7.724, 6.32], [7.397, 4.171, 7.686], [2.608, 3.606, 10.13], [5.77, 0.837, 10.297], [5.492, 0.458, 13.244], [8.931, 3.488, 10.208], [7.151, 4.893, 6.239], [1.87, 5.605, 8.555], [2.647, 4.184, 8.565], [4.549, 8.046, 6.577], [10.038, 4.964, 7.551], [6.521, 2.129, 9.629], [7.297, 5.237, 10.209], [6.568, 6.599, 9.857], [0.224, 9.252, 5.775], [7.822, 7.615, 9.642], [6.677, 8.81, 7.69], [7.977, 10.092, 16.62], [1.114, 0.074, 6.228], [10.056, 5.0, 5.92], [2.691, 8.866, 8.481], [0.391, 0.531, 7.596], [2.028, 4.461, 12.607], [4.913, 8.063, 12.033], [0.072, 7.45, 7.895], [1.223, 1.496, 5.446], [10.087, 5.838, 9.991], [0.386, 2.857, 11.596], [8.544, 4.627, 5.415], [3.195, 9.464, 9.918], [0.797, 4.043, 5.439], [4.58, 4.692, 13.927], [3.434, 2.932, 5.731], [6.76, 10.053, 10.044], [5.918, 7.465, 7.208], [4.088, 4.281, 7.83], [10.306, 6.548, 5.437], [2.198, 9.658, 13.306], [8.363, 1.619, 7.781], [0.286, 5.98, 8.576], [8.808, 4.339, 15.739], [2.669, 10.062, 6.281], [6.663, 0.24, 15.862], [9.507, 0.617, 8.403], [7.537, 9.067, 9.036], [5.611, 6.534, 8.501], [2.092, 7.518, 6.268], [8.942, 9.605, 8.508], [4.738, 3.371, 6.633], [8.416, 1.533, 11.843], [10.004, 1.161, 9.81], [7.131, 2.637, 8.171], [1.788, 3.089, 7.693], [9.093, 5.541, 12.188], [5.706, 2.26, 7.404], [6.842, 6.506, 6.271], [9.22, 1.304, 14.274], [3.831, 8.285, 10.857], [9.563, 2.196, 10.937], [1.097, 9.372, 12.092], [6.021, 7.158, 11.27], [0.611, 7.901, 12.563], [1.788, 9.733, 10.673], [5.63, 1.275, 11.852], [4.273, 0.217, 9.818], [1.963, 3.162, 11.575], [8.837, 5.021, 10.691], [1.808, 2.898, 6.055], [3.081, 8.616, 6.915], [3.87, 9.606, 17.915], [2.053, 8.611, 23.119], [8.721, 2.262, 19.009], [5.553, 8.609, 23.115], [9.062, 7.54, 19.036], [1.062, 8.028, 14.93], [5.602, 7.329, 18.353], [3.804, 2.212, 22.681], [0.724, 2.87, 18.612], [4.593, 8.135, 16.601], [8.065, 6.961, 16.817], [1.517, 1.286, 15.014], [3.806, 3.681, 21.29], [7.305, 3.68, 21.299], [7.38, 6.308, 18.808], [2.062, 6.168, 23.063], [2.019, 0.017, 19.462], [0.303, 3.684, 21.302], [7.302, 2.207, 22.685], [0.373, 10.073, 17.662], [0.439, 7.623, 17.069], [9.052, 6.167, 23.07], [3.939, 0.788, 18.985], [2.003, 8.881, 17.95], [5.707, -0.221, 19.51], [9.93, 1.776, 16.823], [4.157, 4.552, 17.698], [2.057, 3.36, 23.111], [7.307, 0.955, 21.099], [9.261, 8.815, 17.463], [3.811, 6.209, 21.104], [0.295, 0.958, 21.104], [1.911, 6.276, 14.337], [5.556, 4.798, 21.587], [0.301, 8.93, 21.305], [7.306, 6.208, 21.108], [5.623, 5.115, 19.565], [3.802, 8.929, 21.298], [9.051, 3.358, 23.119], [0.059, 1.083, 18.965], [2.21, 3.77, 17.526], [3.804, 7.46, 22.691], [3.824, 6.261, 19.029], [0.303, 7.463, 22.698], [9.053, 4.799, 21.594], [9.66, 6.82, 14.483], [5.554, 0.915, 23.051], [7.303, 7.46, 22.695], [3.802, 0.954, 21.099], [8.888, -0.311, 19.262], [7.305, 8.927, 21.3], [5.554, 6.165, 23.064], [9.354, 3.674, 17.61], [0.302, 2.211, 22.689], [7.168, 4.44, 17.74], [5.554, 10.043, 21.582], [0.305, 6.21, 21.113], [9.051, 8.61, 23.123], [2.052, 10.046, 21.588], [5.55, 3.357, 23.111], [0.355, 6.299, 18.924], [2.144, 5.012, 19.364], [5.579, 2.34, 19.204], [9.134, 5.03, 19.326], [2.051, 0.919, 23.055], [9.051, 10.047, 21.588], [7.224, 0.922, 18.854], [2.056, 4.8, 21.589], [5.653, 9.5, 15.736], [9.049, 0.916, 23.062], [2.368, 3.814, 15.52], [3.141, 2.062, 17.783], [0.425, 5.914, 12.892], [6.73, 0.724, 14.275], [-0.242, 9.53, 15.291], [0.01, 0.018, 12.278], [7.071, 6.145, 14.07], [4.225, 0.91, 14.149], [2.622, 8.776, 15.835], [-0.129, 0.806, 15.448], [5.629, 3.811, 18.302], [2.56, 0.858, 13.711], [2.837, 4.791, 14.209], [3.058, 7.003, 17.417], [8.423, 7.33, 12.898], [0.413, 4.992, 17.375], [1.887, 7.616, 19.477], [6.329, 1.374, 16.982], [5.186, 6.458, 15.753], [5.337, 9.445, 12.696], [8.4, 5.957, 15.381], [8.869, 0.222, 12.938], [8.132, 9.198, 12.858], [4.584, 7.127, 13.299]]}, "run_times": ["melt and quench of 2 cells with the learned potential PET-MAD, 64 runs (166 atoms): 1,960 to 6,501 s each on 4 vCPUs (AMD EPYC, Intel Xeon).", "r²SCAN relaxation, 128 runs (166 atoms): 92 to 930 s each on 16 vCPUs (AMD EPYC, Intel Xeon).", "HSE06 single point, 4 runs (166 atoms): 463 to 975 s each on 16 vCPUs (AMD EPYC, Intel Xeon)."]}